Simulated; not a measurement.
{"formula": "Bi2Ga2Al2O9", "space_group": "Pbam", "property": "band gap", "method": {"name": "HSE06, without phonons or spin–orbit coupling, but for the values that name the coupling", "program": "dft"}, "notes": ["The change that spin–orbit coupling makes to the gap is from HSE06 made self-consistent with it.", "Coordinates of k are in the reciprocal axes of the conventional cell."], "caution": "The crystal's structure or ground state is in some doubt; see the notes after the results.", "values": {"band_gap_eV": 4.05, "gap_type": "direct", "valence_top_at": "zone-boundary point k = (0, 0, 0.5)", "conduction_bottom_at": "zone-boundary point k = (0, 0, 0.5)", "least_direct_gap_eV": 4.05, "band_gap_with_spin_orbit_eV": 3.91, "least_direct_gap_with_spin_orbit_eV": 3.91}, "structure": {"cell": {"a": 7.865, "b": 8.199, "c": 5.763}, "sites": [["Bi", "4g", 0.1694, 0.3346, 0], ["Ga", "4h", 0.1527, 0.6647, 0.5], ["Al", "4e", 0, 0, 0.2578], ["O", "2d", 0, 0.5, 0.5], ["O", "4g", 0.1407, 0.0716, 0], ["O", "4h", 0.1284, 0.0893, 0.5], ["O", "8i", 0.1294, 0.8002, 0.2438]], "relaxed_in": "r²SCAN", "starting_structure": "a calculated one from the Materials Project"}, "ground_state": {"method": "r²SCAN", "program": "dft", "energy_above_hull_meV_per_atom": 0, "band_gap_eV": 3.24, "band_gap_with_spin_orbit_eV": 3.1, "magnetic_order": "none"}, "notes_on_the_results": {"notes": ["The remaining notes are on the crystal's structure and ground state.", "Learned potentials relaxed some other structures of this formula and put them higher, and DFT didn't calculate them, so one may still be lower."], "on_the_method": {"known_error": "In our tests on crystals other than halides to which it gave 4 to 6 eV, HSE06 missed 14 measured band gaps by 0.4 eV on average, nearly always too narrow, and 28 edges of absorption by as much, either way."}}, "run_times": {"this_property": ["HSE06 single point with band energies, 2 runs (30 atoms, bands at 1 k-point): 88 s (12 k-points) and 1.9 min (16 k-points) on 16 vCPUs (AMD EPYC).", "HSE06+SOC single point with band energies (30 atoms, 12 k-points, bands at 1 k-point): 7.2 min on 32 vCPUs (AMD EPYC).", "Together these used 4.8 vCPU-hours."]}}